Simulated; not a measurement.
{"formula": "TlFeW2O8", "space_group": "P-3m1", "property": "refractive index and optical absorption", "method": {"name": "r²SCAN+U by independent particles, moved to HSE06's gap, without excitons, local fields, phonons or spin–orbit coupling", "program": "dft", "known_error": "We have no test on magnets, and in our tests on 54 other crystals with direct gaps over 1.2 eV, it missed the refractive index measured below the gap by 3% on average."}, "notes": ["In a magnet one shift for all transitions is crude, and those within an ion's own shell, which colour many such crystals, are missing. If p, d or f levels of Tl and W form a band edge, spin–orbit coupling mixes them, which can brighten a weak or forbidden transition, though not one that parity forbids, and can shrink the spread between polarisations.", "The onsets share the error of HSE06's gap. In our tests on 44 magnetic insulators of 3d metals, HSE06 missed the measured gap, mostly an edge of absorption, by 0.7 eV on average, and was usually too wide.", "The remaining notes are on the crystal's structure and ground state.", "In our tests on oxides, the gap in r²SCAN with a U missed measured ones by 0.5 eV on average, and was about as often too wide as too narrow.", "r²SCAN+U can choose the wrong magnetic order, or give one to a crystal that really has none."], "caution": "Some of these results are doubtful; see the notes after them.", "values": {"refractive_index_at_long_wavelengths": 1.94, "electronic_permittivity": 3.76, "refractive_index_at_589_nm": 2.0, "refractive_index_at_589_nm_by_polarisation": {"across c": 1.99, "along c": 2.02}, "birefringence_at_long_wavelengths": 0.029, "birefringence_at_589_nm": 0.029, "abbe_number": 22, "onset_of_direct_absorption_at_1_per_μm_eV": 3.84, "onset_above_band_gap_eV": 0.12, "onset_of_direct_absorption_at_10_per_μm_eV": 3.94, "direct_absorption_at_589_nm_per_μm": 0, "efficiency_of_an_ideal_solar_cell_0.5_μm_thick_by_direct_absorption_percent": 0.2}, "structure": {"cell": {"a": 5.728, "c": 7.349}, "sites": [["Tl", "1a", 0, 0, 0], ["Fe", "1b", 0, 0, 0.5], ["W", "2d", "1/3", "2/3", 0.2626], ["O", "2d", "1/3", "2/3", 0.0257], ["O", "6i", 0.1621, 0.8379, 0.3392]], "relaxed_in": "r²SCAN+U (U = 2.5 eV on Fe and 3 eV on W)", "starting_structure": "a calculated one from the Open Quantum Materials Database"}, "ground_state": {"method": "r²SCAN+U", "program": "dft", "energy_above_hull_meV_per_atom": 45, "magnetic_order": "antiferromagnetic"}, "notes_on_the_results": {"notes": ["Every transition is moved up by 0.77 eV, which makes the least direct gap 3.76 eV, as in HSE06. The band gap in HSE06 is 3.72 eV, and without phonons nothing is absorbed between the two.", "The transition across r²SCAN+U's least direct gap is weak: its Kane energy 2|p|²/m is 0.09 eV, as a mean over polarisations (0.12 across c and 0.03 along c). That is summed over the 2 transitions within about 0.03 eV of the lowest. The first transition at that point whose mean Kane energy is 1 eV or more lies 2.63 eV higher.", "Some polarisation reaches 1 per μm at 3.78 eV, and at 3.87 eV all of them do, a spread of 0.09 eV. By axis, it is first reached at 3.86 eV across c and 3.84 eV along c.", "Up to 11 eV, the mean ε₂, smoothed by 0.1 eV, has peaks of 2.3 at 4.5 eV, 6.0 at 6.7 eV and 6.9 at 8.7 eV.", "The order of its spins splits polarisations that the given structure makes alike, so the spread of the onsets is unsure, and the birefringence may owe something to that order."]}, "run_times": {"this_property": ["HSE06 single point with band energies (24 atoms, 30 k-points, bands at 8 k-points, spin-polarised): 87 s on 16 vCPUs (AMD EPYC).", "r²SCAN+U single point with independent-particle optics (24 atoms, 144 k-points, 219 bands, k·p interpolation between the k-points, spin-polarised): 88 s on 16 vCPUs (AMD EPYC).", "r²SCAN+U single point with independent-particle optics (24 atoms, 144 k-points, 1 k-point for the optics, 71 empty bands, spin-polarised): 24 s on 16 vCPUs (AMD EPYC).", "Together these used 53 vCPU-minutes."]}}